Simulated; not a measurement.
{"formula": "YbNiIr", "space_group": "Imma", "property": "plasma frequency and Fermi velocity", "method": {"name": "r²SCAN", "program": "The DFT code and BoltzTraP2 26.3.1", "known_error": "In our tests on 28 metals, its plasma frequencies missed the measured ones by 13% in the median and were mostly too high, most of all in the magnets Fe and FeSn, at 1.7 and 2.6 times the measured."}, "notes": ["BoltzTraP2 interpolated the bands from 2471 irreducible k-points. The sums over the Fermi surface are at 300 K, without spin–orbit coupling. The plasma frequency is Drude's, unscreened. All electrons are taken to have one mean free path λ, which isn't calculated. Correlations that make electrons heavier are left out.", "These are the figures of the magnetic order that is given, and can change much with that order.", "The remaining notes are on the crystal's structure and ground state.", "r²SCAN binds trivalent Yb too weakly, by about 0.6 eV for each Yb atom beyond its usual error, and divalent YbCl₂ by 0.4, in our tests against measurement. It also puts Yb's filled 4f levels too high, which narrows the gap of a compound of divalent Yb or closes it."], "caution": "The crystal's structure or ground state is in some doubt; see the notes after the results.", "structure": {"cell": {"a": 5.025, "b": 5.286, "c": 7.254}, "sites": [["Yb", "4e", 0, 0.25, 0.6244], ["Ni", "4c", 0.25, 0.25, 0.25], ["Ir", "4a", 0, 0, 0]], "relaxed_in": "r²SCAN", "starting_structure": "a guess, made by putting other elements into another crystal's structure, and relaxing or resizing it with learned potentials"}, "values": {"plasma_frequency_eV": 3.1, "rms_fermi_velocity_1e5_m_per_s": 1.69, "resistivity_times_mean_free_path_1e-16_ohm_m2": 12.0, "lowest_plasma_frequency_eV": 2.73, "highest_plasma_frequency_eV": 3.62, "resistivity_times_mean_free_path_along_best_axis_1e-16_ohm_m2": 10.2, "resistivity_times_mean_free_path_along_worst_axis_1e-16_ohm_m2": 14.3, "spin_polarisation_of_current_percent": 17}, "ground_state": {"method": "r²SCAN", "program": "dft", "energy_above_hull_meV_per_atom": 0, "magnetic_order": "ferromagnetic", "kind_of_order_is_decided_in_this_method": false}, "notes_on_the_results": {"notes": ["The plasma frequency is 3.62 eV along b, 2.88 along a and 2.73 along c, with a root mean square of 3.10.", "The resistivity times λ is 10.2 × 10⁻¹⁶ Ω m² along b, 12.0 along a and 14.3 along c, with a harmonic mean of 12.0.", "The mean plasma frequency is 2.38 eV for the majority spin and 2.00 eV for the minority spin, which add in squares. In these sums the two spins have 0.33 and 1.75 states per eV and atom, with root-mean-square velocities of 3.24 and 1.19 × 10⁵ m/s. With one relaxation time, the current's spin polarisation is 17%, in favour of the majority spin.", "The remaining notes are on the crystal's structure and ground state.", "The magnetic order is undecided, since the lowest states are too close to rank with confidence. DFT often gives a metal weak moments that the real one lacks, so this one's may not be real.", "Spin–orbit coupling takes the ground state's density of states at the Fermi level from 1.81 to 2.83 per eV per atom. So large a change may come from a sharp peak, and is then unreliable.", "Spin–orbit coupling takes the ground state's largest spin moment from 0.34 to 0.19 μB."]}, "run_times": {"this_property": ["r²SCAN single point with band energies, 12 runs (6 atoms, 10×10×10 k-mesh, spin-polarised): from 11 s (bands at 125 k-points) to 38 s (bands at 494 k-points) on 16 vCPUs, summing to 3.7 min.", "BoltzTraP2, band interpolation and Boltzmann transport, 4 runs (6 atoms): from 9 s (19 bands, 125 irreducible k-points) to 49 s (21 bands, 2,471 irreducible k-points) on 4 vCPUs (AMD EPYC), summing to 83 s.", "Together these used 64 vCPU-minutes."]}}